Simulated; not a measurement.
{"formula": "SrMg3Rh2", "space_group": "P6/mmm", "property": "relaxed structure and formation energy", "method": {"name": "r²SCAN", "program": "dft", "known_error": "On alloys and other crystals with few anions or none in our tests, it missed measured formation enthalpies by 0.05 eV per atom and volumes by 1.5% on average. Its competing phases and elements may have used any of our builds. Put on one zero, their energies agreed within 0.13 meV per atom in nine of ten, but about one magnetic run in fifty ended in another state."}, "notes": ["A learned potential took the relaxation's first steps, and DFT finished it. No distortion of lower symmetry was looked for, except any that an order of spins or orbitals brings, so the crystal may be unstable against one.", "The hull is built from a list of measured and predicted phases of these elements, in the same method. Most of those were relaxed by a learned potential and then loosely by DFT, which in a few left the potential's cell as it was.", "In our tests the cohesive energies of 22 transition metals missed by 0.4 eV per atom on average, and a compound carries its elements' errors in proportion.", "The states at the Fermi level are averaged over about 0.1 eV.", "A label such as Sr1 counts that element's sites, in the structure's order.", "The formation energy is relative to fcc Sr (ferromagnetic in r²SCAN, unlike the real metal; the moments lower that metal by about 8 meV per Sr atom), hcp Mg and fcc Rh.", "Our list of phases has no other structure of this formula, so none was compared."], "structure": {"cell": {"a": 10.063, "c": 4.274}, "sites": [["Sr", "1a", 0, 0, 0], ["Sr", "2d", "1/3", "2/3", 0.5], ["Mg", "3f", 0.5, 0, 0], ["Mg", "6k", 0.2897, 0, 0.5], ["Rh", "6l", 0.1813, 0.3626, 0]], "relaxed_in": "r²SCAN", "before_relaxation": {"source": "a calculated one from the Alexandria database", "space_group": "P6/mmm", "cell": {"a": 10.099, "c": 4.308}, "sites": [["Sr", "1a", 0, 0, 0], ["Sr", "2d", "1/3", "2/3", 0.5], ["Mg", "3f", 0.5, 0, 0], ["Mg", "6k", 0.2901, 0, 0.5], ["Rh", "6l", 0.1828, 0.3656, 0]]}}, "values": {"formation_energy_eV_per_atom": -0.354, "energy_above_hull_meV_per_atom": 31, "cohesive_energy_eV_per_atom": 3.32, "band_gap_eV": 0.0, "states_at_fermi_level_per_eV_per_atom": 0.4, "unenhanced_sommerfeld_coefficient_mJ_per_K2_per_mol_of_atoms": 0.94, "density_g_per_cm3": 4.87, "volume_Å3_per_atom": 20.82, "magnetic_order": "none", "dimensions_of_bonding": 3, "is_polar": false, "nearest_neighbours_Å": {"Mg–Rh": 2.66, "Sr–Rh": 3.16}, "neighbours": {"Sr1": "6 Rh at 3.16 Å and 12 Mg at 3.61 Å", "Sr2": "6 Rh at 3.40 Å and 12 Mg (6 at 3.59 and 6 at 3.61 Å)", "Mg1": "4 Rh at 2.79 Å, 4 Mg at 3.01 Å and 4 Sr at 3.61 Å", "Mg2": "4 Rh at 2.66 Å, 4 Mg (2 at 2.92 and 2 at 3.01 Å) and 4 Sr (2 at 3.59 and 2 at 3.61 Å)", "Rh": "6 Mg (4 at 2.66 and 2 at 2.79 Å), 2 Rh at 3.16 Å and 3 Sr (1 at 3.16 and 2 at 3.40 Å)"}, "lowest_mixture_of_other_formulas": [{"formula": "Mg3Rh2", "space_group": "I4/mmm", "share_of_atoms": 0.556, "formation_energy_eV_per_atom": -0.446, "structure_is_by_analogy": true}, {"formula": "Mg2Rh", "space_group": "I4/mmm", "share_of_atoms": 0.25, "formation_energy_eV_per_atom": -0.429, "structure_is_from": "the Materials Project"}, {"formula": "Sr6Rh", "space_group": "Pnma", "share_of_atoms": 0.194, "formation_energy_eV_per_atom": -0.149, "structure_is_from": "Alexandria"}], "energy_above_that_mixture_meV_per_atom": 31}, "notes_on_the_results": {"notes": ["The relaxed crystal is itself among the listed phases, one from Alexandria.", "No lower state came from starting with parallel spins."]}, "run_times": {"relaxation_and_ground_state": ["The learned potential PET-MAD, first guess at the structure, which DFT may not use (18 atoms): 11 s on 4 vCPUs (AMD EPYC).", "r²SCAN single point, 5 runs (18 atoms): from 16 s (128 k-points, light settings) to 40 s (128 k-points, spin-polarised, light settings) on 4 vCPUs (AMD EPYC), summing to 2.6 min.", "r²SCAN relaxation, 2 runs (18 atoms): 9 s (144 k-points, 5 steps) and 19 s (300 k-points, 4 steps) on 16 vCPUs (AMD EPYC).", "r²SCAN single point with band energies (18 atoms, 144 k-points, bands at 88 k-points): 20 s on 16 vCPUs (AMD EPYC).", "Together these used 24 vCPU-minutes."]}}